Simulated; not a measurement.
{"material": "amorphous Hf₀.₉P₀.₁O₂.₀₅ on SiGe₃", "family": "amorphous insulators on silicon, germanium and other cubic channels", "design": {"channel": "SiGe3", "host": "Hf", "guest": "P", "share": 0.1, "nitrogen": 0}, "what": "one periodic stack of amorphous Hf₀.₉P₀.₁O₂.₀₅ and SiGe₃(001), with two interfaces", "formula": "Hf36Ge64O98P4Si24", "method": "A stack is periodic, with two abrupt interfaces on SiGe₃(001), and has no native oxide, interlayer, hydrogen or fixed charge. The insulator has just enough extra anions to take the electrons of the faces' cut bonds. The channel is an unstrained, ordered cell of eight atoms, and not a random alloy. The insulator was melted and quenched between the faces by the learned potential PET-MAD, with every mass set to 25 u, under restraints that keep the channel whole, its back bonds free of anions, the anions apart and the film unpolarised. Then r²SCAN relaxed it for up to about eight steps at one k-point, with the channel's inner planes held, and lined up the two sides by the potentials at their atoms. The insulator's edges are medians over 6 cells of the glass alone, which PET-MAD quenched and r²SCAN relaxed. They are from PBE0 with 1/ε∞ of exact exchange, in one snapshot of PET-MAD's zero-point and 300 K vibrations. The channel's edges are HSE06's at r²SCAN's lattice, with the valence edge raised as spin–orbit coupling raises r²SCAN's. The code is our DFT code, but for the channel's lattice and spin–orbit shift and the glass's ε∞, which are VASP's.", "check_against_measurements": {"summary": "This method failed its check, against internal photoemission from one group on 12 channels and photoemission from seven groups on silicon. Between channels, a change in the insulator's conduction edge over the channel's valence edge was 0.68 eV off (root mean square), where 0.5 was allowed and predicting no change gives 0.70. A change of insulator was 0.69 eV off for electrons, against 0.64, and 0.87 for holes, against 0.92. Without silica, both were about twice as far off as predicting no change. Against internal photoemission, the conduction edges of insulators other than silica lay 0.5 eV too low on silicon, on average, and 0.5 eV too high on germanium. Barriers for holes were 0.7 eV too high on average, and Al₂O₃'s and HfO₂'s on silicon 0.9 to 2.3 eV too high. Nine of the alloy channels weren't compared, SiGe among them. The channel's gap, which the barrier for electrons subtracts, is unchecked, as are the density, the permittivity and the bonds.", "properties": {}}, "caveats": ["The potential feels no long-range field, and it sets where the ions near the interface end up, and so the interface's dipole. Melting eight pairs again in r²SCAN moved their mean barriers by up to 0.7 eV, and the standard errors leave that out.", "A stack has a gap if r²SCAN gives it over 0.3 eV at its one k-point. The others are averaged in, and the mean is unsound if they are the majority.", "By our own rule, a cell is partly crystallised if its cations' strongest Bragg peak is over half a perfect crystal's. Glassy ones have 0.15 to 0.4 of it, and some lie between.", "The hybrid's gaps of these glasses can miss those of real films by about 2 eV either way. Silica's is 9.9 eV against a measured 8.9 (Afanas'ev and Stesmans, 2000)."], "this_stack": {"electron_barrier_ev": 2.785, "hole_barrier_ev": 2.795, "r2scan_gap_at_one_k_point_ev": 0.643}, "mean_of_all_stacks": {"electron_barrier_ev": 2.547, "hole_barrier_ev": 3.034, "percent_with_a_gap": 100.0}, "partly_crystallised": false, "strongest_bragg_peak_of_the_cations": 0.265, "mean_atom_of_the_channel_faces": {"bonds_to_insulator_anions": 2.0, "bonds_to_insulator_cations": 0.0, "bonds_along_the_face": 0.0, "share_with_under_four_bonds": 0.125}, "largest_force_left_ev_angstrom": 0.15, "quench_ps": 13.8, "structure_from_learned_potential": {"lattice_angstrom": [[11.229, 0.0, 0.0], [0.0, 11.229, 0.0], [0.0, 0.0, 32.984]], "sites_fractional": [["Ge", 0.0395, 0.0493, 0.4265], ["Ge", 0.2556, 0.2534, 0.4173], ["Ge", 0.0684, 0.5342, 0.4244], ["Ge", 0.2648, 0.7438, 0.4092], ["Ge", 0.459, 0.956, 0.4247], ["Ge", 0.7479, 0.2294, 0.4341], ["Ge", 0.5019, 0.3949, 0.4597], ["Ge", 0.7613, 0.7626, 0.4208], ["Ge", 0.3749, 0.1129, 0.3799], ["Ge", 0.4059, 0.5944, 0.3835], ["Ge", 0.8759, 0.1266, 0.3818], ["Ge", 0.8842, 0.6135, 0.3875], ["Si", 0.143, 0.3892, 0.376], ["Si", 0.1307, 0.8897, 0.3814], ["Si", 0.6224, 0.3782, 0.386], ["Si", 0.6214, 0.8764, 0.382], ["Si", 0.2486, 0.0001, 0.3376], ["Si", 0.2633, 0.5095, 0.3373], ["Si", 0.7501, 0.9993, 0.3412], ["Si", 0.7481, 0.4955, 0.3431], ["Ge", 0.0032, 0.2576, 0.3409], ["Ge", 0.9994, 0.7563, 0.343], ["Ge", 0.5056, 0.2517, 0.3421], ["Ge", 0.5014, 0.7463, 0.3406], ["Ge", 0.1264, 0.1236, 0.2979], ["Ge", 0.3736, 0.3764, 0.2979], ["Ge", 0.1264, 0.6236, 0.2979], ["Ge", 0.3736, 0.8764, 0.2979], ["Ge", 0.6264, 0.1236, 0.2979], ["Ge", 0.8736, 0.3764, 0.2979], ["Ge", 0.6264, 0.6236, 0.2979], ["Ge", 0.8736, 0.8764, 0.2979], ["Ge", 0.0014, 0.9986, 0.2544], ["Ge", 0.2486, 0.2514, 0.2544], ["Ge", 0.0014, 0.4986, 0.2544], ["Ge", 0.2486, 0.7514, 0.2544], ["Ge", 0.5014, 0.9986, 0.2544], ["Ge", 0.7486, 0.2514, 0.2544], ["Ge", 0.5014, 0.4986, 0.2544], ["Ge", 0.7486, 0.7514, 0.2544], ["Ge", 0.3736, 0.1236, 0.2118], ["Ge", 0.3736, 0.6236, 0.2118], ["Ge", 0.8736, 0.1236, 0.2118], ["Ge", 0.8736, 0.6236, 0.2118], ["Si", 0.1264, 0.3764, 0.2118], ["Si", 0.1264, 0.8764, 0.2118], ["Si", 0.6264, 0.3764, 0.2118], ["Si", 0.6264, 0.8764, 0.2118], ["Si", 0.2486, 0.9986, 0.1702], ["Si", 0.2486, 0.4986, 0.1702], ["Si", 0.7486, 0.9986, 0.1702], ["Si", 0.7486, 0.4986, 0.1702], ["Ge", 0.0014, 0.2514, 0.1702], ["Ge", 0.0014, 0.7514, 0.1702], ["Ge", 0.5014, 0.2514, 0.1702], ["Ge", 0.5014, 0.7514, 0.1702], ["Ge", 0.1264, 0.1236, 0.1277], ["Ge", 0.3736, 0.3764, 0.1277], ["Ge", 0.1264, 0.6236, 0.1277], ["Ge", 0.3736, 0.8764, 0.1277], ["Ge", 0.6264, 0.1236, 0.1277], ["Ge", 0.8736, 0.3764, 0.1277], ["Ge", 0.6264, 0.6236, 0.1277], ["Ge", 0.8736, 0.8764, 0.1277], ["Ge", 0.9972, 0.0021, 0.0836], ["Ge", 0.2551, 0.2476, 0.0823], ["Ge", 0.999, 0.497, 0.0831], ["Ge", 0.2506, 0.7502, 0.0848], ["Ge", 0.4983, 0.0006, 0.084], ["Ge", 0.7545, 0.2531, 0.0834], ["Ge", 0.4992, 0.4986, 0.0835], ["Ge", 0.7531, 0.7495, 0.0827], ["Ge", 0.3703, 0.111, 0.0366], ["Ge", 0.3679, 0.6217, 0.041], ["Ge", 0.879, 0.1312, 0.0382], ["Ge", 0.8727, 0.6178, 0.0374], ["Si", 0.1325, 0.3798, 0.0426], ["Si", 0.1258, 0.8759, 0.0449], ["Si", 0.63, 0.3777, 0.0424], ["Si", 0.6316, 0.8849, 0.044], ["Si", 0.2214, 0.997, 0.9968], ["Si", 0.2258, 0.5193, 0.999], ["Si", 0.7348, 0.0203, 0.0013], ["Si", 0.7166, 0.5237, 0.9977], ["Ge", 0.0405, 0.235, 0.9971], ["Ge", 0.0277, 0.7338, 0.0004], ["Ge", 0.5287, 0.226, 0.0024], ["Ge", 0.5085, 0.7504, 0.0049], ["O", 0.0831, 0.3718, 0.7943], ["O", 0.7671, 0.9536, 0.872], ["O", 0.9658, 0.4543, 0.873], ["O", 0.1361, 0.6227, 0.6395], ["O", 0.4971, 0.1549, 0.6766], ["O", 0.738, 0.7609, 0.8196], ["Hf", 0.6877, 0.3362, 0.6506], ["Hf", 0.1661, 0.6891, 0.7829], ["O", 0.5218, 0.3361, 0.6276], ["Hf", 0.915, 0.7882, 0.8145], ["O", 0.9045, 0.9071, 0.5552], ["O", 0.4834, 0.5827, 0.7569], ["O", 0.2531, 0.435, 0.6413], ["O", 0.9931, 0.011, 0.4751], ["O", 0.343, 0.3602, 0.791], ["O", 0.8532, 0.292, 0.8382], ["O", 0.6344, 0.1138, 0.9869], ["O", 0.3805, 0.6612, 0.6866], ["O", 0.5128, 0.9699, 0.8898], ["O", 0.2439, 0.3391, 0.7183], ["Hf", 0.1972, 0.1569, 0.5776], ["O", 0.06, 0.2976, 0.9474], ["P", 0.9836, 0.8164, 0.7139], ["Hf", 0.5483, 0.5895, 0.6984], ["O", 0.5139, 0.191, 0.5465], ["O", 0.6788, 0.1564, 0.6224], ["Hf", 0.3362, 0.4788, 0.7481], ["O", 0.1007, 0.7453, 0.7145], ["O", 0.7614, 0.7309, 0.9138], ["O", 0.1296, 0.1797, 0.4427], ["O", 0.7762, 0.9858, 0.718], ["O", 0.6293, 0.6873, 0.6564], ["O", 0.8185, 0.3807, 0.6177], ["O", 0.8028, 0.1879, 0.7736], ["O", 0.0827, 0.456, 0.4695], ["O", 0.4418, 0.4306, 0.6997], ["Hf", 0.7102, 0.8076, 0.6873], ["O", 0.6142, 0.2732, 0.8665], ["O", 0.0107, 0.7991, 0.9503], ["Hf", 0.9222, 0.452, 0.8149], ["Hf", 0.6022, 0.6599, 0.9232], ["O", 0.1528, 0.663, 0.4371], ["Hf", 0.3661, 0.0505, 0.8779], ["O", 0.6236, 0.6363, 0.9935], ["O", 0.9078, 0.9957, 0.8019], ["O", 0.7204, 0.9351, 0.6396], ["Hf", 0.3503, 0.3056, 0.6679], ["O", 0.0868, 0.2109, 0.621], ["Hf", 0.9472, 0.289, 0.8938], ["O", 0.0487, 0.4408, 0.6728], ["O", 0.2668, 0.6922, 0.8951], ["Hf", 0.7899, 0.1185, 0.8335], ["O", 0.5159, 0.2958, 0.9552], ["Hf", 0.245, 0.3135, 0.9207], ["O", 0.6634, 0.6943, 0.7347], ["Hf", 0.2118, 0.2749, 0.8222], ["O", 0.1821, 0.0018, 0.6152], ["P", 0.3041, 0.9433, 0.6007], ["O", 0.6366, 0.0446, 0.8173], ["Hf", 0.6387, 0.3545, 0.9188], ["O", 0.5238, 0.5074, 0.9086], ["O", 0.6781, 0.4521, 0.6983], ["O", 0.2476, 0.9114, 0.683], ["Hf", 0.857, 0.8702, 0.916], ["O", 0.1324, 0.2618, 0.8758], ["O", 0.9433, 0.0351, 0.6412], ["O", 0.7452, 0.5041, 0.7943], ["O", 0.8042, 0.9564, 0.965], ["O", 0.1704, 0.5455, 0.744], ["Hf", 0.2439, 0.7406, 0.6668], ["O", 0.6127, 0.2618, 0.4675], ["Hf", 0.0104, 0.3128, 0.4911], ["Hf", 0.6088, 0.895, 0.8465], ["O", 0.3757, 0.1866, 0.8393], ["O", 0.3066, 0.0007, 0.5585], ["O", 0.7513, 0.0889, 0.4653], ["Hf", 0.4993, 0.323, 0.824], ["O", 0.3601, 0.9305, 0.8264], ["O", 0.9925, 0.8418, 0.8736], ["Hf", 0.0694, 0.3714, 0.7287], ["O", 0.7974, 0.2766, 0.9244], ["O", 0.1162, 0.2389, 0.5342], ["O", 0.1337, 0.1069, 0.9857], ["O", 0.2973, 0.8105, 0.609], ["Hf", 0.165, 0.8179, 0.9141], ["O", 0.3258, 0.1624, 0.9234], ["Hf", 0.5011, 0.17, 0.6037], ["O", 0.2846, 0.6014, 0.8147], ["P", 0.3958, 0.884, 0.7849], ["O", 0.9491, 0.105, 0.8716], ["O", 0.1458, 0.1211, 0.804], ["O", 0.268, 0.1425, 0.6814], ["O", 0.917, 0.3828, 0.5328], ["O", 0.5376, 0.7095, 0.8667], ["O", 0.4943, 0.0075, 0.4727], ["Hf", 0.6639, 0.0666, 0.6781], ["O", 0.2473, 0.9056, 0.9597], ["Hf", 0.384, 0.5769, 0.866], ["O", 0.3181, 0.4071, 0.874], ["O", 0.3077, 0.7947, 0.7664], ["O", 0.0937, 0.8474, 0.8051], ["Hf", 0.9031, 0.0741, 0.7443], ["O", 0.5156, 0.5034, 0.8281], ["O", 0.2781, 0.4392, 0.963], ["O", 0.9125, 0.7954, 0.7529], ["Hf", 0.3911, 0.0096, 0.6945], ["O", 0.9044, 0.4074, 0.7499], ["O", 0.0724, 0.4507, 0.5971], ["Hf", 0.0699, 0.0049, 0.8392], ["O", 0.8875, 0.1578, 0.5678], ["O", 0.3601, 0.3143, 0.4514], ["O", 0.8781, 0.2981, 0.4512], ["Hf", 0.7332, 0.3489, 0.7476], ["Hf", 0.8447, 0.9562, 0.5024], ["O", 0.1388, 0.6269, 0.9828], ["O", 0.5841, 0.3043, 0.774], ["O", 0.7404, 0.2289, 0.6976], ["Hf", 0.618, 0.6335, 0.7955], ["Hf", 0.5999, 0.1085, 0.5034], ["O", 0.331, 0.2307, 0.6063], ["O", 0.7258, 0.4975, 0.9495], ["O", 0.8015, 0.8157, 0.4679], ["O", 0.3577, 0.8417, 0.4389], ["O", 0.4913, 0.7691, 0.9522], ["P", 0.1269, 0.4864, 0.6371], ["O", 0.0217, 0.9514, 0.7136], ["O", 0.0212, 0.19, 0.7144], ["O", 0.413, 0.9985, 0.624], ["O", 0.8983, 0.7853, 0.6796], ["Hf", 0.8296, 0.014, 0.5956], ["O", 0.5191, 0.8221, 0.7919], ["O", 0.4023, 0.9897, 0.7552], ["O", 0.5569, 0.9263, 0.6942], ["Hf", 0.0944, 0.0781, 0.6671], ["Hf", 0.9496, 0.3142, 0.586], ["O", 0.9948, 0.6296, 0.8081], ["O", 0.1975, 0.9676, 0.8819], ["O", 0.7031, 0.0094, 0.5389]]}, "structure_after_r2scan": {"lattice_angstrom": [[11.229, 0.0, 0.0], [0.0, 11.229, 0.0], [0.0, 0.0, 32.984]], "sites_fractional": [["Ge", 0.0474, 0.0328, 0.4277], ["Ge", 0.2567, 0.244, 0.4195], ["Ge", 0.0711, 0.5312, 0.4259], ["Ge", 0.2724, 0.7347, 0.4115], ["Ge", 0.4636, 0.9473, 0.4242], ["Ge", 0.7669, 0.1961, 0.4389], ["Ge", 0.5117, 0.3713, 0.4621], ["Ge", 0.7671, 0.7573, 0.4208], ["Ge", 0.3759, 0.1076, 0.3813], ["Ge", 0.4097, 0.5883, 0.3796], ["Ge", 0.8792, 0.1151, 0.3815], ["Ge", 0.8872, 0.6068, 0.3879], ["Si", 0.1454, 0.3838, 0.3791], ["Si", 0.1382, 0.8798, 0.3804], ["Si", 0.5768, 0.4182, 0.3861], ["Si", 0.6233, 0.8698, 0.382], ["Si", 0.2499, 0.9992, 0.3375], ["Si", 0.2589, 0.5037, 0.3371], ["Si", 0.7482, 0.9956, 0.3405], ["Si", 0.7401, 0.4957, 0.344], ["Ge", 0.0034, 0.2573, 0.3421], ["Ge", 0.9986, 0.7542, 0.343], ["Ge", 0.5025, 0.2548, 0.3428], ["Ge", 0.5015, 0.7458, 0.339], ["Ge", 0.1264, 0.1236, 0.2979], ["Ge", 0.3736, 0.3764, 0.2979], ["Ge", 0.1264, 0.6236, 0.2979], ["Ge", 0.3736, 0.8764, 0.2979], ["Ge", 0.6264, 0.1236, 0.2979], ["Ge", 0.8736, 0.3764, 0.2979], ["Ge", 0.6264, 0.6236, 0.2979], ["Ge", 0.8736, 0.8764, 0.2979], ["Ge", 0.0014, 0.9986, 0.2544], ["Ge", 0.2486, 0.2514, 0.2544], ["Ge", 0.0014, 0.4986, 0.2544], ["Ge", 0.2486, 0.7514, 0.2544], ["Ge", 0.5014, 0.9986, 0.2544], ["Ge", 0.7486, 0.2514, 0.2544], ["Ge", 0.5014, 0.4986, 0.2544], ["Ge", 0.7486, 0.7514, 0.2544], ["Ge", 0.3736, 0.1236, 0.2118], ["Ge", 0.3736, 0.6236, 0.2118], ["Ge", 0.8736, 0.1236, 0.2118], ["Ge", 0.8736, 0.6236, 0.2118], ["Si", 0.1264, 0.3764, 0.2118], ["Si", 0.1264, 0.8764, 0.2118], ["Si", 0.6264, 0.3764, 0.2118], ["Si", 0.6264, 0.8764, 0.2118], ["Si", 0.2486, 0.9986, 0.1702], ["Si", 0.2486, 0.4986, 0.1702], ["Si", 0.7486, 0.9986, 0.1702], ["Si", 0.7486, 0.4986, 0.1702], ["Ge", 0.0014, 0.2514, 0.1702], ["Ge", 0.0014, 0.7514, 0.1702], ["Ge", 0.5014, 0.2514, 0.1702], ["Ge", 0.5014, 0.7514, 0.1702], ["Ge", 0.1264, 0.1236, 0.1277], ["Ge", 0.3736, 0.3764, 0.1277], ["Ge", 0.1264, 0.6236, 0.1277], ["Ge", 0.3736, 0.8764, 0.1277], ["Ge", 0.6264, 0.1236, 0.1277], ["Ge", 0.8736, 0.3764, 0.1277], ["Ge", 0.6264, 0.6236, 0.1277], ["Ge", 0.8736, 0.8764, 0.1277], ["Ge", 0.9961, 0.0031, 0.0844], ["Ge", 0.253, 0.2478, 0.083], ["Ge", 0.9977, 0.4978, 0.0838], ["Ge", 0.2494, 0.7494, 0.0856], ["Ge", 0.4975, 0.0016, 0.0848], ["Ge", 0.7535, 0.2529, 0.0844], ["Ge", 0.4976, 0.4993, 0.0844], ["Ge", 0.753, 0.7491, 0.0842], ["Ge", 0.3672, 0.1116, 0.0374], ["Ge", 0.3649, 0.62, 0.0414], ["Ge", 0.8761, 0.131, 0.039], ["Ge", 0.8693, 0.6175, 0.0383], ["Si", 0.1287, 0.3786, 0.0434], ["Si", 0.1233, 0.8751, 0.0463], ["Si", 0.6265, 0.3756, 0.0441], ["Si", 0.6324, 0.8846, 0.0462], ["Si", 0.2165, 0.9991, 0.9994], ["Si", 0.2194, 0.5184, 0.0001], ["Si", 0.7311, 0.0204, 0.003], ["Si", 0.7129, 0.5207, 0.0004], ["Ge", 0.0345, 0.2359, 0.9979], ["Ge", 0.0213, 0.7359, 0.0028], ["Ge", 0.5244, 0.226, 0.0045], ["Ge", 0.509, 0.7502, 0.0097], ["O", 0.0605, 0.3556, 0.793], ["O", 0.7463, 0.9449, 0.8729], ["O", 0.9378, 0.4447, 0.8728], ["O", 0.1129, 0.5993, 0.6386], ["O", 0.4759, 0.1323, 0.6736], ["O", 0.7204, 0.747, 0.8209], ["Hf", 0.6607, 0.3113, 0.6486], ["Hf", 0.1511, 0.6728, 0.788], ["O", 0.4975, 0.3098, 0.6235], ["Hf", 0.897, 0.774, 0.8154], ["O", 0.9132, 0.8944, 0.5608], ["O", 0.4721, 0.5521, 0.7555], ["O", 0.2274, 0.4085, 0.6395], ["O", 0.0046, 0.9778, 0.4747], ["O", 0.3204, 0.3657, 0.7916], ["O", 0.8386, 0.2742, 0.837], ["O", 0.6285, 0.1125, 0.9899], ["O", 0.3491, 0.615, 0.6911], ["O", 0.502, 0.98, 0.8921], ["O", 0.2211, 0.3216, 0.7167], ["Hf", 0.1688, 0.1286, 0.5766], ["O", 0.0478, 0.2896, 0.9469], ["P", 0.9628, 0.7981, 0.7124], ["Hf", 0.5322, 0.5607, 0.6971], ["O", 0.508, 0.1619, 0.5448], ["O", 0.6549, 0.1315, 0.6204], ["Hf", 0.318, 0.4623, 0.7414], ["O", 0.0769, 0.7242, 0.7119], ["O", 0.7569, 0.7297, 0.9189], ["O", 0.125, 0.1715, 0.4443], ["O", 0.7528, 0.9629, 0.7176], ["O", 0.5981, 0.6661, 0.6547], ["O", 0.7924, 0.3538, 0.6158], ["O", 0.7843, 0.1668, 0.7718], ["O", 0.0757, 0.4591, 0.4728], ["O", 0.4279, 0.3975, 0.6959], ["Hf", 0.6853, 0.7853, 0.6846], ["O", 0.5916, 0.2846, 0.8683], ["O", 0.0036, 0.801, 0.9525], ["Hf", 0.9006, 0.4384, 0.8144], ["Hf", 0.5956, 0.6654, 0.9278], ["O", 0.158, 0.6581, 0.4389], ["Hf", 0.3532, 0.0512, 0.8787], ["O", 0.6192, 0.6324, 0.9964], ["O", 0.8909, 0.9806, 0.8029], ["O", 0.6996, 0.9095, 0.6378], ["Hf", 0.3265, 0.2798, 0.6657], ["O", 0.062, 0.1933, 0.6194], ["Hf", 0.932, 0.2789, 0.8934], ["O", 0.027, 0.4199, 0.6729], ["O", 0.2639, 0.69, 0.9059], ["Hf", 0.7741, 0.1021, 0.8334], ["O", 0.5059, 0.2919, 0.9568], ["Hf", 0.2353, 0.3145, 0.9197], ["O", 0.6473, 0.6717, 0.732], ["Hf", 0.1951, 0.2629, 0.8196], ["O", 0.1537, 0.9776, 0.6203], ["P", 0.2725, 0.9172, 0.6037], ["O", 0.6204, 0.0344, 0.8168], ["Hf", 0.628, 0.3554, 0.921], ["O", 0.5202, 0.512, 0.9132], ["O", 0.6606, 0.4294, 0.696], ["O", 0.2495, 0.8724, 0.6867], ["Hf", 0.8465, 0.8719, 0.9164], ["O", 0.1221, 0.2718, 0.8738], ["O", 0.9006, 0.0416, 0.6456], ["O", 0.7316, 0.4923, 0.795], ["O", 0.7992, 0.9597, 0.9659], ["O", 0.1562, 0.5341, 0.7475], ["Hf", 0.2227, 0.7094, 0.6689], ["O", 0.621, 0.2287, 0.4611], ["Hf", 0.0049, 0.3114, 0.4904], ["Hf", 0.5834, 0.8887, 0.8482], ["O", 0.3594, 0.1867, 0.8396], ["O", 0.2688, 0.9706, 0.5607], ["O", 0.7808, 0.0805, 0.4767], ["Hf", 0.4762, 0.3346, 0.8269], ["O", 0.3726, 0.9197, 0.8288], ["O", 0.9749, 0.8336, 0.8733], ["Hf", 0.0448, 0.3521, 0.7294], ["O", 0.784, 0.2685, 0.9242], ["O", 0.0932, 0.2218, 0.5347], ["O", 0.1246, 0.1054, 0.989], ["O", 0.2673, 0.7844, 0.611], ["Hf", 0.1594, 0.8172, 0.9184], ["O", 0.309, 0.1606, 0.924], ["Hf", 0.477, 0.1437, 0.6016], ["O", 0.255, 0.6069, 0.8276], ["P", 0.388, 0.8675, 0.7859], ["O", 0.9385, 0.0917, 0.873], ["O", 0.1336, 0.1053, 0.8047], ["O", 0.2426, 0.1187, 0.6819], ["O", 0.8973, 0.3676, 0.5307], ["O", 0.5174, 0.7212, 0.8756], ["O", 0.5124, 0.9878, 0.4722], ["Hf", 0.6451, 0.044, 0.6762], ["O", 0.242, 0.911, 0.9614], ["Hf", 0.377, 0.5823, 0.8721], ["O", 0.3273, 0.4057, 0.8774], ["O", 0.2938, 0.7795, 0.7715], ["O", 0.0764, 0.8342, 0.8054], ["Hf", 0.8811, 0.0462, 0.7446], ["O", 0.5012, 0.5171, 0.8305], ["O", 0.2639, 0.4394, 0.9628], ["O", 0.8972, 0.788, 0.7531], ["Hf", 0.372, 0.9892, 0.6951], ["O", 0.8799, 0.3901, 0.7487], ["O", 0.0441, 0.4297, 0.5969], ["Hf", 0.056, 0.9887, 0.8398], ["O", 0.8635, 0.1368, 0.5654], ["O", 0.3626, 0.3043, 0.4539], ["O", 0.877, 0.3001, 0.4493], ["Hf", 0.7123, 0.3243, 0.7464], ["Hf", 0.8586, 0.9339, 0.5064], ["O", 0.1311, 0.6272, 0.9864], ["O", 0.5676, 0.3039, 0.7778], ["O", 0.7108, 0.2068, 0.6967], ["Hf", 0.6079, 0.6212, 0.7921], ["Hf", 0.6112, 0.0854, 0.5053], ["O", 0.3051, 0.2009, 0.6038], ["O", 0.7251, 0.4896, 0.9531], ["O", 0.8012, 0.8036, 0.469], ["O", 0.3634, 0.8337, 0.4405], ["O", 0.4902, 0.7775, 0.958], ["P", 0.1022, 0.4639, 0.6364], ["O", 0.0039, 0.9325, 0.7096], ["O", 0.9981, 0.1728, 0.7167], ["O", 0.3852, 0.9733, 0.6242], ["O", 0.8738, 0.7646, 0.6796], ["Hf", 0.8092, 0.994, 0.5958], ["O", 0.5097, 0.8015, 0.7911], ["O", 0.3904, 0.9718, 0.7559], ["O", 0.5373, 0.9051, 0.6931], ["Hf", 0.0614, 0.074, 0.6669], ["Hf", 0.9247, 0.2943, 0.5832], ["O", 0.9751, 0.6162, 0.8085], ["O", 0.1894, 0.9574, 0.881], ["O", 0.7004, 0.9712, 0.5399]]}, "definitions": "The barrier for holes is the channel's valence edge less the insulator's, and that for electrons is the insulator's conduction edge less the channel's. By our own rule, the glass's valence edge passes over one filled level for every 20 anions, which in oxides usually puts it 0.2 to 0.7 eV under the highest, and with nitrogen can put it further. Its conduction edge passes over up to as many empty levels that are spread over fewer than ten atoms.", "run_times": ["r²SCAN and HSE06 on the channel's crystal in our DFT code (8 atoms): 227 s on 16 vCPUs (AMD EPYC).", "melt, quench and vibrations of the glass with PET-MAD, 6 runs (110 atoms): 2,249 to 2,726 s each on 4 vCPUs (AMD EPYC).", "r²SCAN relaxation of the glass in our DFT code, 6 runs (110 atoms): 255 to 842 s each on 16 vCPUs (AMD EPYC).", "levels of the glass in our DFT code, once with HSE06 and twice with dielectric-dependent PBE0, 6 runs (110 atoms): 584 to 987 s each on 16 vCPUs (AMD EPYC, Intel Xeon).", "melt and quench of the insulator on the channel with PET-MAD, 10 runs (226 atoms): 733 to 3,907 s each on 16 vCPUs (AMD EPYC, Intel Xeon).", "r²SCAN relaxation of the stack in our DFT code, 10 runs (226 atoms): 285 to 1,036 s each on 16 vCPUs (AMD EPYC, Intel Xeon)."]}